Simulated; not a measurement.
{"formula": "C3H10N2TeZn", "space_group": "Pbcm", "property": "surface energy and band edges", "of": {"face": "(0 0 1)", "termination": "H, with H at 0.25 Å and N at 0.95 Å beneath it as cut"}, "method": {"name": "r²SCAN+rVV10 on a slab, with HSE06 for the band edges that are marked so", "program": "dft", "known_error": "In our tests on ten faces, ionisation energies were on average 0.4 eV off in HSE06 and 0.8 in r²SCAN, and up to 1.1 and 1.7 too low (MgO), and seven faces' affinities 0.3 and 0.4 eV off on average, and up to 0.9 and 1.2; the surface energy is untested."}, "notes": ["Layers, chains or molecules can stay where the learned potential left them, with forces under the limit, so the outer atoms' moves are unsure.", "The cut breaks no bond between nearest neighbours.", "The slab is bare and stoichiometric. A learned potential (PET-OMat) chose its cut and starting positions, from which r²SCAN+rVV10 relaxed it, with its middle held. A reconstruction may have been missed.", "The values leave out spin–orbit coupling.", "The remaining notes are on the crystal's structure and ground state.", "The gap in r²SCAN+rVV10 is typically 20 to 30% too narrow, by our tests."], "structure": {"cell": {"a": 9.835, "b": 6.961, "c": 10.195}, "sites": [["N", "8e", 0.2053, 0.0432, 0.108], ["H", "4d", 0.3893, 0.2523, 0.25], ["H", "4d", 0.4812, 0.578, 0.25], ["H", "8e", 0.1765, 0.4966, 0.5151], ["H", "8e", 0.1846, 0.1868, 0.1163], ["H", "8e", 0.3705, 0.6436, 0.6204], ["H", "8e", 0.4078, 0.0752, 0.0399], ["Zn", "4d", 0.0881, 0.9063, 0.25], ["C", "4d", 0.4082, 0.097, 0.25], ["C", "8e", 0.353, 0.0119, 0.1231], ["Te", "4d", 0.154, 0.5469, 0.25]], "relaxed_in": "r²SCAN+rVV10", "starting_structure": "a measured one from the Crystallography Open Database", "slab": {"atoms": 204, "thickness_A": 30.6, "surface_cell": {"a": 6.96, "b": 9.84, "gamma": 90.0}}}, "values": {"surface_energy_J_per_m2": 0.16, "ionisation_energy_eV": 4.27, "electron_affinity_eV": 0.68, "ionisation_energy_hse06_eV": 4.61, "electron_affinity_hse06_eV": 0.34, "gap_at_face_eV": 3.6, "tensile_surface_stress_averaged_over_directions_N_per_m": 0.1, "outer_atoms_move_out_from_slab_middle_A": {"H": -0.1}}, "ground_state": {"method": "r²SCAN+rVV10", "program": "dft", "energy_above_hull_meV_per_atom": 51, "magnetic_order": "none"}, "run_times": {"this_property": ["The learned potential PET-OMat, first guess at the structure, which DFT may not use (68 atoms): 15 s on 4 vCPUs (Intel Xeon).", "The learned potential PET-OMat, screening and relaxations of candidate slabs, 4 runs: from 10 s (at most 128 atoms) to 12 min (at most 200 atoms, 6 faces) on 16 vCPUs (AMD EPYC), summing to 18 min.", "r²SCAN+rVV10 relaxation in a fixed cell, 4 runs (6 k-points, cell with vacuum): from 26 s (204 atoms, 4 steps) to 1.9 min (136 atoms, 5 steps) on 16 vCPUs, summing to 3.6 min.", "r²SCAN+rVV10 single point, 8 runs: from 5 s (68 atoms, 3×3×3 k-mesh) to 62 s (204 atoms, 6 k-points, cell with vacuum) on 16 vCPUs, summing to 2.8 min.", "r²SCAN+rVV10 single point with band energies, 3 runs: from 5 s (68 atoms, 12 k-points, bands at 1 k-point) to 1.7 min (204 atoms, 6 k-points, bands at 14 k-points, cell with vacuum) on 16 vCPUs, summing to 2.5 min.", "HSE06 single point with band energies (68 atoms, 12 k-points, bands at 1 k-point): 13 s on 32 vCPUs (AMD EPYC).", "HSE06 single point, 2 runs (136 atoms, 4 k-points, cell with vacuum): 58 s to 2.1 min each on 16 vCPUs.", "Together these used 8.1 vCPU-hours.", "These runs were for 2 cuts of its faces together."]}}